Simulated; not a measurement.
{"material": "amorphous Al₂O₃", "defect": "Mo in place of Al", "method": "These results are calculated by density functional theory, in the hybrid HSE06 unless a key names another functional. The film is modelled by 6 periodic cells, with no surface, which were chosen from 8 for a low energy and a wide gap. First the learned potential PET-MAD-S 1.6 quenched them from the melt at about 60 K/ps, with springs to keep hot anions from pairing. r²SCAN then aged each by keeping whichever of over 100 local disturbances lowered it, and r²SCAN+rVV10 relaxed it to zero stress. Plain r²SCAN then relaxed its atoms once more. Each site is a random Al atom of a cell. The film only relaxes about the defect, and isn't melted or annealed with it, so an impurity that was there during growth may be bonded otherwise. Our plane-wave PAW DFT code relaxed each charge at fixed volume and spin, first in r²SCAN (500 eV) from distorted starts and from the neighbouring charges' structures, and then in HSE06 (450 eV) from the best of those, at the k-point (¼, ¼, ¼), with Γ too for the band edges. Spin–orbit coupling and zero-point motion are left out. Charged cells have Kumagai and Oba's correction, and vertical levels that of Gake et al., both in our own code, with the film's dielectric constants from perturbation theory in r²SCAN, at Γ in one to three of its cells.", "known_error": "In our tests, mostly on vacancies, H and main-group guests in oxides and nitrides, a site's thermodynamic level in HSE06 moved by 0.05 eV in VASP at the same structures (root mean square), by 0.2 in a cell four times as large, and by 0.2 with 60% more starts, which moved a mean of six sites by 0.1. Most hardly moved, and a few by 1 eV or more. Those starts moved HSE06's vertical levels by 0.4 eV, and formation energies in both HSE06 and r²SCAN by 0.2, apart from two sites in Si₃N₄. Where we compared them, HSE06's gaps of such cells lay from about 1.5 eV under measured ones (SiO₂ and AlN) to about 1 over (Nb₂O₅), so whether a level near an edge is in a real film's gap isn't settled.", "check_against_measurements": "In HSE06, eleven vertical levels in amorphous oxides were 0.9 eV from measured absorption, photoemission and detrapping energies (root mean square), which misses our bar of 0.6, though an absorption also has the attraction that these leave out. The error in a change was 1.2 eV, against 2.1 for predicting none. HSE06's thermodynamic levels in two silicate glasses failed against redox potentials in melts: under 80% of pairs were in order, and changes were worse than predicting none. A melt compensates each charge and these cells don't, and the errors follow the defect's charge, by about 1 eV for each unit.", "definitions": "A level is the Fermi level at which two relaxed charges are equal in energy, whatever barrier lies between them. A vertical level keeps the atoms of its first charge, and has no attraction between electron and hole. Each method's edges are its own highest filled and lowest empty levels of the same cell with nothing added. They can be tail states, and they and the film's own traps can lie on the miscoordinated atoms that a fast quench leaves. U is the level at which a charge gains an electron less that at which it loses one. It is given only at sites where every carrier is on or beside the defect, and the spin on the Mo changes in both steps with no bond between anions made or broken, so its mean needn't be the difference of the mean levels. A carrier counts as spread if under about half of it lies in a sphere of 15 atoms' volume. So small a cell can't hold a shallow, hydrogen-like state. A state with no unpaired electron is spin-restricted. Each method has its own state of each charge, which is the lowest that it found, except that one with a spread carrier has to be 0.7 eV lower to count, and one with a carrier trapped elsewhere 0.5 eV. Charges that weren't tried can be lower, as the film itself can trap further carriers. A bond is any contact within 0.45 Å of the covalent radii's sum that no third atom bridges at over 80°. Formation energies have the Fermi level at the method's own valence edge, and exchange atoms with bcc Mo and fcc Al. They leave out what the glass itself gained, where undoing the defect shows a gain. If the Mo held all the change, its formal valence would be the charge plus 3. An atom's spin or share is that in its Voronoi cell.", "charges_tried": ["+3", "+2", "+1", "0", "−1"], "site": "1 of 6", "place_angstrom": [2.69, 4.0, 5.0], "bonds_of_the_Al_that_was_there_in_r2scan": "O at 1.80, O at 1.82, O at 1.88, O at 1.92, O at 2.12, O at 2.14 Å", "the_host_cells_atoms_by_number_of_bonds_in_r2scan": {"Al": {"4": 16, "5": 25, "6": 3}, "O": {"3": 57, "4": 9}}, "structure_before_relaxing_made_from_the_r2scan_host": {"lattice_angstrom": [[10.449, 0.259, -0.019], [0.262, 10.756, 0.165], [-0.018, 0.166, 10.526]], "positions_angstrom": {"Al1": [6.58, 10.98, 6.12], "Al2": [1.52, 3.31, 2.31], "Al3": [10.37, 10.93, 10.51], "Al4": [8.77, 9.14, 6.63], "Al5": [0.96, 8.06, 4.69], "Al6": [7.98, 6.15, 5.68], "Al7": [7.41, 5.79, 0.95], "Al8": [1.61, 1.05, 4.25], "Al9": [8.69, 9.91, 3.99], "Al10": [6.87, 8.11, 9.58], "Al11": [3.22, 6.97, 6.41], "Al12": [0.59, 3.12, 9.96], "Al13": [7.49, 10.69, 8.89], "Al14": [1.97, 8.17, 0.34], "Al15": [7.81, 3.78, 6.49], "Al16": [9.69, 1.61, 2.25], "Al17": [3.84, 7.44, 8.91], "Al18": [6.01, 8.2, 6.85], "Al19": [8.77, 5.45, 8.91], "Al20": [4.64, 2.1, 4.0], "Al21": [2.36, 0.94, 8.54], "Al22": [9.95, 7.95, 9.27], "Al23": [9.3, 7.01, 3.03], "Al24": [0.28, 5.63, 0.72], "Al25": [6.92, 1.86, 1.5], "Al26": [3.53, 3.02, 10.41], "Al27": [8.29, 2.46, 8.82], "Al28": [2.07, 0.73, 1.0], "Al29": [0.48, 2.52, 6.94], "Al30": [1.43, 8.69, 7.69], "Al31": [2.34, 6.33, 3.1], "Al32": [4.79, 7.46, 1.51], "Al33": [3.37, 9.71, 3.6], "Al34": [5.03, 2.28, 7.23], "Al35": [3.55, 10.23, 6.75], "Al36": [7.92, 4.07, 3.42], "Al37": [4.94, 5.2, 5.42], "Al38": [5.03, 4.35, 2.28], "Al39": [3.0, 4.25, 7.91], "Al40": [9.11, 1.53, 5.36], "Al41": [6.05, 3.78, 9.64], "Al42": [5.94, 10.16, 3.1], "Al43": [8.3, 9.64, 1.15], "O44": [1.94, 4.58, 3.37], "O45": [7.37, 9.26, 7.85], "O46": [2.87, 2.28, 4.47], "O47": [5.61, 1.81, 5.51], "O48": [8.24, 3.07, 4.85], "O49": [7.26, 5.09, 9.97], "O50": [0.45, 1.38, 5.6], "O51": [5.01, 6.96, 5.99], "O52": [10.07, 8.86, 7.75], "O53": [2.48, 8.13, 3.67], "O54": [6.75, 4.95, 2.36], "O55": [8.8, 0.74, 9.12], "O56": [8.7, 5.3, 7.07], "O57": [3.09, 5.77, 5.11], "O58": [8.58, 5.74, 4.06], "O59": [0.42, 1.44, 0.49], "O60": [3.13, 1.2, 10.1], "O61": [4.38, 0.35, 3.52], "O62": [6.9, 3.4, 7.97], "O63": [2.2, 10.81, 2.81], "O64": [1.96, 10.34, 7.85], "O65": [0.55, 2.14, 3.14], "O66": [9.4, 3.76, 9.33], "O67": [7.03, 10.84, 1.94], "O68": [7.63, 7.79, 6.01], "O69": [8.44, 10.92, 6.26], "O70": [6.68, 4.94, 5.61], "O71": [0.93, 1.95, 8.52], "O72": [2.21, 3.86, 9.5], "O73": [0.57, 3.97, 1.0], "O74": [9.1, 6.2, 1.45], "O75": [1.55, 7.63, 6.25], "O76": [3.39, 8.48, 7.52], "O77": [3.28, 6.01, 8.01], "O78": [5.64, 2.51, 2.51], "O79": [9.16, 0.23, 1.28], "O80": [1.66, 3.81, 6.61], "O81": [7.11, 9.7, 10.31], "O82": [8.29, 7.22, 9.16], "O83": [4.59, 4.06, 4.02], "O84": [6.38, 7.2, 0.72], "O85": [4.09, 6.06, 2.31], "O86": [1.51, 6.75, 1.33], "O87": [4.86, 3.98, 0.5], "O88": [5.26, 9.76, 6.36], "O89": [4.51, 3.19, 8.81], "O90": [9.11, 2.58, 7.05], "O91": [0.46, 6.75, 3.66], "O92": [5.56, 7.6, 8.55], "O93": [9.7, 9.16, 10.57], "O94": [8.35, 2.8, 2.16], "O95": [4.81, 8.87, 2.59], "O96": [3.57, 1.15, 7.28], "O97": [8.56, 8.64, 2.68], "O98": [4.19, 3.9, 6.51], "O99": [6.98, 2.36, 10.28], "O100": [3.71, 7.99, 10.61], "O101": [1.62, 10.07, 10.91], "O102": [6.21, 0.95, 7.76], "O103": [2.65, 10.26, 5.2], "O104": [9.19, 0.72, 3.74], "O105": [2.79, 2.45, 1.48], "O106": [7.01, 10.05, 4.48], "O107": [9.82, 9.03, 5.05], "O108": [10.35, 6.18, 9.54], "O109": [1.44, 7.9, 9.27], "Mo110": [2.69, 4.0, 5.0]}}, "gap_in_hse06_ev": 5.67, "gap_in_r2scan_ev": 4.57, "levels": [{"charges": "+3/+2", "above_valence_edge_in_hse06_ev": 0.87, "below_conduction_edge_in_hse06_ev": 4.8, "above_valence_edge_in_r2scan_ev": 0.29}, {"charges": "+2/+1", "above_valence_edge_in_hse06_ev": 2.2, "below_conduction_edge_in_hse06_ev": 3.47, "above_valence_edge_in_r2scan_ev": 1.47}, {"charges": "+1/0", "above_valence_edge_in_hse06_ev": 3.55, "below_conduction_edge_in_hse06_ev": 2.12, "above_valence_edge_in_r2scan_ev": 2.8}, {"charges": "0/−1", "above_valence_edge_in_hse06_ev": 6.18, "below_conduction_edge_in_hse06_ev": -0.51, "above_valence_edge_in_r2scan_ev": 5.39, "notes_on_hse06": ["Here it lies above the conduction edge, so charge −1 is at best metastable."]}], "vertical_levels": [{"from_charge": "+3", "to_charge": "+2", "above_valence_edge_in_hse06_ev": 2.12, "below_conduction_edge_in_hse06_ev": 3.55}, {"from_charge": "+2", "to_charge": "+3", "above_valence_edge_in_hse06_ev": -0.33, "below_conduction_edge_in_hse06_ev": 6.0, "notes_on_hse06": ["Here it lies within the valence band."]}, {"from_charge": "+2", "to_charge": "+1", "above_valence_edge_in_hse06_ev": 3.87, "below_conduction_edge_in_hse06_ev": 1.8}, {"from_charge": "+1", "to_charge": "+2", "above_valence_edge_in_hse06_ev": 0.91, "below_conduction_edge_in_hse06_ev": 4.77}, {"from_charge": "+1", "to_charge": "0", "above_valence_edge_in_hse06_ev": 4.83, "below_conduction_edge_in_hse06_ev": 0.84}, {"from_charge": "0", "to_charge": "+1", "above_valence_edge_in_hse06_ev": 2.35, "below_conduction_edge_in_hse06_ev": 3.32}, {"from_charge": "−1", "to_charge": "0", "above_valence_edge_in_hse06_ev": 3.58, "below_conduction_edge_in_hse06_ev": 2.09}], "u_by_charge_in_hse06_ev": {"+2": 1.33, "+1": 1.34, "0": 2.63}, "states_in_hse06": [{"charge": "+3", "unpaired_electrons": 0, "lowest_of_the_charges_tried_at_fermi_levels": "below 0.87 eV", "formation_energy_in_r2scan_ev": 0.46, "correction_included_in_hse06_ev": 2.7, "bonds_of_the_added_Mo": "O at 1.75, O at 1.83, O at 1.88, O at 1.89, O at 1.97, O at 2.21 Å", "unpaired_electrons_tried_in_either_method": [0, 2], "starts": {"HSE06": 1, "r²SCAN": 14}, "largest_force_ev_per_angstrom": 0.027, "relaxed_positions_of_atoms_that_moved_over_0.15_angstrom": {"Al13": [7.63, 10.58, 8.88], "Al17": [3.81, 7.59, 8.96], "Al29": [0.3, 2.39, 6.91], "Al31": [2.29, 6.46, 2.96], "Al34": [5.2, 2.12, 7.42], "Al39": [3.29, 4.42, 8.24], "O57": [2.97, 5.86, 5.02], "O71": [1.12, 2.2, 8.39], "O72": [2.3, 3.96, 9.62], "O80": [1.12, 3.82, 6.08], "O90": [9.01, 2.46, 7.05], "O98": [3.8, 4.09, 6.5], "O102": [6.33, 0.84, 7.81], "Mo110": [2.5, 4.03, 5.02]}}, {"charge": "+2", "unpaired_electrons": 1, "carriers": "on or beside the defect", "lowest_of_the_charges_tried_at_fermi_levels": "above 0.87 eV and below 2.20 eV", "formation_energy_in_r2scan_ev": 0.75, "correction_included_in_hse06_ev": 1.33, "bonds_of_the_added_Mo": "O at 1.76, O at 1.91, O at 1.93, O at 1.94, O at 2.07, O at 2.25 Å", "atoms_with_most_spin": [{"atom": "Mo110", "spin": 0.8}], "unpaired_electrons_tried_in_either_method": [1], "starts": {"HSE06": 1, "r²SCAN": 8}, "largest_force_ev_per_angstrom": 0.014, "relaxed_positions_of_atoms_that_moved_over_0.15_angstrom": {"Al29": [0.32, 2.38, 6.92], "Al31": [2.3, 6.43, 2.98], "Al34": [5.14, 2.17, 7.35], "Al39": [3.32, 4.39, 8.21], "O57": [3.04, 5.88, 5.03], "O71": [1.05, 2.11, 8.44], "O80": [1.18, 3.83, 6.22], "O98": [3.95, 4.02, 6.53], "Mo110": [2.49, 4.05, 5.06]}}, {"charge": "+1", "unpaired_electrons": 2, "carriers": "on or beside the defect", "lowest_of_the_charges_tried_at_fermi_levels": "above 2.20 eV and below 3.55 eV", "formation_energy_in_r2scan_ev": 2.22, "correction_included_in_hse06_ev": 0.43, "bonds_of_the_added_Mo": "O at 1.93, O at 1.94, O at 1.98, O at 2.05, O at 2.09, O at 2.17 Å", "atoms_with_most_spin": [{"atom": "Mo110", "spin": 1.58}], "unpaired_electrons_tried_in_either_method": [0, 2], "starts": {"HSE06": 1, "r²SCAN": 9}, "largest_force_ev_per_angstrom": 0.03, "relaxed_positions_of_atoms_that_moved_over_0.15_angstrom": {"O80": [1.62, 3.77, 6.77]}}, {"charge": "0", "unpaired_electrons": 3, "carriers": "on or beside the defect", "lowest_of_the_charges_tried_at_fermi_levels": "above 3.55 eV", "formation_energy_in_r2scan_ev": 5.02, "bonds_of_the_added_Mo": "O at 2.01, O at 2.04, O at 2.07, O at 2.14, O at 2.15, O at 2.16 Å", "atoms_with_most_spin": [{"atom": "Mo110", "spin": 2.38}, {"atom": "O46", "spin": 0.13, "from_the_added_atom_angstrom": 2.0, "bonds": "Al at 1.75, Al at 1.79, Mo at 2.01 Å"}, {"atom": "O80", "spin": 0.1, "from_the_added_atom_angstrom": 2.1, "bonds": "Al at 1.76, Al at 1.86, Mo at 2.14 Å"}], "unpaired_electrons_tried_in_either_method": [1, 3], "starts": {"HSE06": 1, "r²SCAN": 10}, "largest_force_ev_per_angstrom": 0.036, "relaxed_positions_of_atoms_that_moved_over_0.15_angstrom": {"O44": [1.93, 4.65, 3.2], "O46": [2.93, 2.1, 4.45], "O57": [3.14, 5.98, 4.99], "O80": [1.56, 3.83, 6.85]}}, {"charge": "−1", "unpaired_electrons": 0, "carriers": "on or beside the defect", "formation_energy_in_r2scan_ev": 10.41, "correction_included_in_hse06_ev": 0.03, "bonds_of_the_added_Mo": "O at 2.01, O at 2.08, O at 2.11, O at 2.15, O at 2.16, O at 2.31 Å", "other_minima": [{"uncorrected_energy_over_this_in_hse06_ev": -0.14, "unpaired_electrons": 4, "carriers": "some trapped elsewhere in the film"}, {"uncorrected_energy_over_this_in_hse06_ev": 0.03, "unpaired_electrons": 2, "carriers": "some away from the defect"}], "unpaired_electrons_tried_in_either_method": [0, 2, 4], "starts": {"HSE06": 3, "r²SCAN": 12}, "largest_force_ev_per_angstrom": 0.028, "relaxed_positions_of_atoms_that_moved_over_0.15_angstrom": {"Al11": [3.13, 6.84, 6.34], "Al31": [2.31, 6.48, 2.93], "Al34": [5.01, 2.17, 7.34], "Al37": [5.02, 5.06, 5.65], "Al39": [2.8, 4.37, 7.82], "O44": [2.01, 4.72, 3.15], "O51": [4.97, 6.81, 6.06], "O53": [2.27, 8.35, 3.36], "O57": [2.83, 6.34, 4.66], "O80": [1.5, 3.79, 6.71], "O89": [4.73, 2.89, 8.99], "O98": [4.22, 3.81, 6.76], "O99": [7.13, 2.36, 10.37], "Mo110": [2.76, 4.37, 5.07]}}]}